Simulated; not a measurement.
{"formula": "CoRu4Al5", "space_group": "P4/mmm", "property": "Bader charges", "method": {"name": "r²SCAN, with Bader's analysis of the density", "program": "our DFT code", "known_error": "In our tests on over 100 crystals, our DFT code's and VASP's mean charges of an element differed by 0.01 e in the median, and by about 0.3 e at most, in perchlorates, where our DFT code's match a calculation with all the electrons."}, "notes": ["Sites are numbered by element in the order of the structure's list, and are given only where an element's atoms differ by 0.05 e or more.", "A Bader charge is not an oxidation state: in a salt it's usually smaller, and in an alloy it also counts how the atoms share the space.", "Our own script averages the atoms' charges, and gives any maximum of the density on a bond between two like atoms of a non-metal or metalloid to those atoms.", "Electrons between the atoms, as in an electride, count as an atom's unless the density has a maximum there.", "The remaining notes are on the crystal's structure and ground state.", "r²SCAN puts the magnetic metals Cr, Fe and Co too low in energy beside many of their compounds, so one that has been made can seem unstable, most of all where that element is among its competing phases.", "r²SCAN can give a metal moments that are too large, or that the real one lacks, and can choose the wrong order."], "caution": "The crystal's structure or ground state is in some doubt; see the notes after the results.", "structure": {"cell": {"a": 2.961, "c": 14.755}, "sites": [["Co", "1a", 0, 0, 0], ["Ru", "2g", 0, 0, 0.1941], ["Ru", "2g", 0, 0, 0.3984], ["Al", "1d", 0.5, 0.5, 0.5], ["Al", "2h", 0.5, 0.5, 0.0948], ["Al", "2h", 0.5, 0.5, 0.2964]], "relaxed_in": "r²SCAN", "starting_structure": "a calculated one from the Alexandria database"}, "values": {"mean_charges_e": {"Co": -1.6, "Ru": -2.14, "Al": 2.03}, "charges_of_unlike_sites_e": {"Ru1": -2.2, "Ru2": -2.08, "Al1": 2.08, "Al2": 1.97, "Al3": 2.07}, "mean_basin_volumes_Å3": {"Co": 17.5, "Ru": 21.6, "Al": 5.1}}, "ground_state": {"method": "r²SCAN", "program": "our DFT code", "energy_above_hull_meV_per_atom": 14, "magnetic_order": "antiferromagnetic"}, "notes_on_the_results": {"notes": ["The remaining notes are on the crystal's structure and ground state.", "In its magnetic order, a distortion strains the crystal by up to 0.3%, which is averaged out in the structure that is given."]}, "run_times": {"this_property": ["Our DFT code, r²SCAN single point with Bader charges (20 atoms, 432 k-points, spin-polarised): 80 s on 16 vCPUs (AMD EPYC)."]}}